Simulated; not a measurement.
{"formula": "C4H2BrIN2", "space_group": "Pnma", "property": "relaxed structure and formation energy", "method": {"name": "r²SCAN+rVV10", "program": "dft", "known_error": "On molecular and organic crystals with hydrogen in our tests, none with a Hubbard U, it put 14 formation energies 0.1 eV per atom below their measured enthalpies, and made volumes 5% too small, on average. Its competing phases and elements may have used any of our builds. Put on one zero, their energies agreed within 0.13 meV per atom in nine of ten, but about one magnetic run in fifty ended in another state."}, "notes": ["The values with spin–orbit coupling rest on a further run, with no atom moved. All the others leave it out.", "The hull is built from a list of measured and predicted phases of these elements, in the same method. Most of those were relaxed by a learned potential and then loosely by DFT, which in a few left the potential's cell as it was.", "The formation energy leaves out zero-point energy, which matters with so much hydrogen.", "The cohesive energy is relative to free atoms, and not to free molecules.", "An organic compound can lie far above the hull and still keep, since its bonds change only over high barriers.", "The groups are judged by their atoms' distances, and leave out bonds to metals.", "A label such as C1 counts that element's sites, in the structure's order.", "Our list of phases has no other structure of this formula, so none was compared.", "In a crystal of molecules, the gap in r²SCAN+rVV10 was typically 35 to 45% narrower than by G₀W₀ in our tests."], "values": {"formation_energy_eV_per_atom": 0.17, "energy_above_hull_meV_per_atom": 366, "cohesive_energy_eV_per_atom": 4.63, "band_gap_eV": 3.06, "gap_is_direct": false, "least_direct_gap_eV": 3.24, "density_g_per_cm3": 3.02, "volume_Å3_per_atom": 15.69, "magnetic_order": "none", "formation_energy_with_spin_orbit_eV_per_atom": 0.173, "band_gap_with_spin_orbit_eV": 3.02, "least_direct_gap_with_spin_orbit_eV": 3.19, "covalent_groups_of_non_metals_per_formula_unit": {"C4H2BrIN2": 1}, "dimensions_of_bonding": 0, "is_polar": false, "nearest_neighbours_Å": {"C–H": 1.08, "C–N": 1.32, "C–C": 1.39, "C–Br": 1.88, "C–I": 2.11}, "neighbours": {"C1 and C3": "1 H at 1.08 to 1.09 Å, 1 N at 1.33 to 1.34 Å and 1 C at 1.39 Å (N–C–C 121°)", "C2": "2 C at 1.39 Å (118° apart) and 1 Br at 1.88 Å", "C4": "2 N at 1.32 and 1.33 Å (128° apart) and 1 I at 2.11 Å", "H1 and H2": "1 C at 1.08 to 1.09 Å", "N1 and N2": "2 C at 1.32 to 1.34 Å (116° apart)", "I": "1 C at 2.11 Å", "Br": "1 C at 1.88 Å"}, "lowest_mixture_of_other_formulas": [{"formula": "C", "share_of_atoms": 0.4}, {"formula": "NH4Br", "space_group": "P-43m", "share_of_atoms": 0.3, "formation_energy_eV_per_atom": -0.6, "structure_is_from": "the Materials Project"}, {"formula": "N2", "space_group": "P4_2/mnm", "share_of_atoms": 0.15, "formation_energy_eV_per_atom": -0.047, "structure_is_from": "the Materials Project"}, {"formula": "I3Br", "space_group": "Pmmn", "share_of_atoms": 0.1, "formation_energy_eV_per_atom": -0.052, "structure_is_by_analogy": true}, {"formula": "IBr", "space_group": "Cmcm", "share_of_atoms": 0.05, "formation_energy_eV_per_atom": -0.07, "structure_is_from": "the Materials Project"}], "energy_above_that_mixture_meV_per_atom": 366}, "measured": ["Measured at an unlisted temperature: a = 6.141 Å, b = 6.789 Å and c = 16.071 Å (Xing et al., Acta Crystallographica E, 2006; COD 2210514). The relaxed volume is 6.3% smaller. In the measured cell, the relaxed fractional coordinates put every atom but H within 0.12 Å of its measured place, and every H within 0.22 Å. A measured place of H is often rough, above all where it was found with X-rays, which hardly see H and put it too near the atom that it is bonded to.", "Measured: volume 16.75 Å³/atom (293 K, diffraction)."], "structure": {"cell": {"a": 6.054, "b": 6.48, "c": 15.994}, "sites": [["C", "4c", 0.0182, 0.25, 0.0053], ["C", "4c", 0.1177, 0.25, 0.9271], ["C", "4c", 0.3467, 0.25, 0.9234], ["C", "4c", 0.3556, 0.25, 0.0646], ["H", "4c", 0.3393, 0.25, 0.4883], ["H", "4c", 0.4357, 0.25, 0.8646], ["N", "4c", 0.1393, 0.25, 0.0752], ["N", "4c", 0.4671, 0.25, 0.9933], ["I", "4c", 0.0501, 0.25, 0.3257], ["Br", "4c", 0.4453, 0.25, 0.6707]], "relaxed_in": "r²SCAN+rVV10", "before_relaxation": {"source": "a measured one from the Crystallography Open Database", "space_group": "Pnma", "cell": {"a": 6.141, "b": 6.789, "c": 16.071}, "sites": [["C", "4c", 0.017, 0.25, 0.0054], ["C", "4c", 0.1175, 0.25, 0.9269], ["C", "4c", 0.3399, 0.25, 0.9255], ["C", "4c", 0.3437, 0.25, 0.0649], ["H", "4c", 0.3658, 0.25, 0.491], ["H", "4c", 0.4118, 0.25, 0.8746], ["N", "4c", 0.1335, 0.25, 0.0733], ["N", "4c", 0.4537, 0.25, 0.9944], ["I", "4c", 0.0316, 0.25, 0.3261], ["Br", "4c", 0.4466, 0.25, 0.6699]]}}, "notes_on_the_results": {"notes": ["DFT reaches this structure both by itself and after a learned potential has taken the relaxation's first steps. No distortion of lower symmetry was looked for, except any that an order of spins or orbitals brings, so the crystal may be unstable against one.", "Its volume ends 6% smaller than in the measured structure from which it began. The calculation leaves out thermal and zero-point expansion.", "The strongest bonds, judged by their lengths, form separate C₄H₂N₂IBr groups, and the shortest contact between those is H–N at 2.27 Å. Between atoms other than H it is C–C at 3.25 Å.", "The formation energy is relative to graphite, H₂ molecules, N₂ molecules, solid I₂ and solid Br₂.", "The relaxed crystal is itself among the listed phases, and the Materials Project or the COD lists a sample in its space group.", "No moments survive from a start with parallel spins.", "The band gap is indirect, from Γ to a point near k = (0, 0.47, 0). The least direct gap lies at Γ. Here k is in the reciprocal axes of the conventional cell."]}, "run_times": {"relaxation_and_ground_state": ["The learned potential PET-MAD, first guess at the structure, which DFT may not use (40 atoms): 13 s on 4 vCPUs (Intel Xeon).", "r²SCAN+rVV10 single point, 2 runs (40 atoms, 18 k-points, spin-polarised): 13 to 27 s each on 16 vCPUs.", "r²SCAN+rVV10 single point (40 atoms, 12 k-points): 11 s on 4 vCPUs (AMD EPYC).", "r²SCAN+rVV10 relaxation, 5 runs (40 atoms): from 6 s (18 k-points, 2 steps) to 23 s (18 k-points, 10 steps) on 16 vCPUs, summing to 66 s.", "r²SCAN+rVV10 single point with band energies, 3 runs (40 atoms, 18 k-points): from 11 s (bands at 36 k-points) to 13 s (bands at 23 k-points) on 16 vCPUs, summing to 35 s.", "r²SCAN+rVV10+SOC single point with band energies, 2 runs (40 atoms, 12 k-points, bands at 15 k-points): 20 to 22 s each on 16 vCPUs (AMD EPYC).", "Together these used 50 vCPU-minutes."]}}